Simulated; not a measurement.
{"series": "A free film of ZrO2 with faces that come from the fluorite cube's {100}, 6 layers of cations thick, at its crystal's own lattice, with 4 × (H2O taken up) on each face of the cell", "what_changes": "the phase and its face", "about": "These values are gathered from the members' own records, and the series may have further members that aren't given here. A pair of members is compared in the methods that have both. The methods disagree on it if two put it in opposite orders, each by more than any stated margin, and it's otherwise too close to tell if one is within that margin. Signs are counted likewise. A percentage is null where the mean size is within the margin. Agreement between methods doesn't show that they're right.", "quantities": [{"quantity": "the mean surface energy of its two faces, against free H2O at 0 K, in J/m²", "methods_and_checks": ["Single points, in VASP unless another code is named, on r²SCAN+rVV10 structures that the learned potential PET-MAD searched, at 0 K with static nuclei. One-shot HSE06 is HSE06's energy and levels on r²SCAN+rVV10's orbitals, without self-consistency. r²SCAN+rVV10's adsorption energies of water, with no vibrations, against 10 heats measured on oxides' powders: 39% off on average (our mark is 25%), and 10 are too large in size; the changes between them are 59% off (mark 50%), and 26 of 33 go the right way. This missed our marks. r²SCAN+rVV10's adsorption energies of water and ammonia, with no vibrations, against 6 from thermal desorption off single faces of TiO2 and MgO: 24% off on average (our mark is 25%), and 5 are too large in size; the changes between them are 40% off (mark 50%), and 6 of 6 go the right way. This met our marks. r²SCAN+rVV10's surface energies with water, against 7 measured on powders: 62% off on average (our mark is 25%), and 0 are too large in size; the changes between them are 92% off (mark 50%), and 13 of 17 go the right way. This missed our marks. A search with twice the effort, from another seed, found a lower form, by over 0.02 J/m², in 3 of 34 films with an ending or moved ions that keep their phase. The largest gain was 0.09 J/m², or 8% of their mean surface energy. The records give the forms so found, but a film with no such start may have missed as much."], "members": [{"member": "antipolar orthorhombic (Pbca), (100)", "note": "The bare film that its change counts from is only metastable, 0.33 J/m² over one that has left the phase, in r²SCAN+rVV10. Some of its molecules are on no cation, and its levels depend on how those are turned, so they aren't compared.", "r²SCAN+rVV10": -0.992, "r²SCAN": -0.894, "PBEsol": -1.045, "LDA": -1.765, "one-shot HSE06": -0.63, "HSE06": -0.644}, {"member": "monoclinic (P2₁/c), (001)", "note": "Some of its molecules are on no cation, and its levels depend on how those are turned, so they aren't compared.", "r²SCAN+rVV10": -1.039, "r²SCAN": -0.945, "PBEsol": -1.06, "LDA": -1.716, "one-shot HSE06": -0.67, "HSE06": -0.683}, {"member": "monoclinic (P2₁/c), (010)", "note": "Some of its molecules are on no cation, and its levels depend on how those are turned, so they aren't compared.", "r²SCAN+rVV10": -1.081, "r²SCAN": -0.981, "PBEsol": -1.097, "LDA": -1.787, "one-shot HSE06": -0.709, "HSE06": -0.722}, {"member": "monoclinic (P2₁/c), (100)", "note": "It lies on another cut of the crystal than the one that breaks the fewest bonds, on which it ended higher or left its phase. Like films may lie on either cut, and a difference between them can be mainly due to that. The bare film that its change counts from lies on another cut of the crystal, so that change includes rearranging the film from one cut to the other. Some of its molecules are on no cation, and its levels depend on how those are turned, so they aren't compared.", "r²SCAN+rVV10": -1.03, "r²SCAN": -0.941, "PBEsol": -1.019, "LDA": -1.674, "one-shot HSE06": -0.681, "HSE06": -0.694}, {"member": "polar orthorhombic (Pca2₁), (001)", "note": "It has left its phase, as it was cut. Some of its molecules are on no cation, and its levels depend on how those are turned, so they aren't compared."}, {"member": "polar orthorhombic (Pca2₁), (010)", "note": "The bare film that its change counts from is only metastable, 0.37 J/m² over one that has left the phase, in r²SCAN+rVV10. Some of its molecules are on no cation, and its levels depend on how those are turned, so they aren't compared.", "r²SCAN+rVV10": -1.024, "r²SCAN": -0.919, "PBEsol": -1.071, "LDA": -1.791, "one-shot HSE06": -0.648, "HSE06": -0.661}, {"member": "polar orthorhombic (Pca2₁), (100)", "note": "The bare film that its change counts from is only metastable, 0.03 J/m² over one that has left the phase, in r²SCAN+rVV10. Some of its molecules are on no cation, and its levels depend on how those are turned, so they aren't compared.", "r²SCAN+rVV10": -1.057, "r²SCAN": -0.951, "PBEsol": -1.068, "LDA": -1.777, "one-shot HSE06": -0.67, "HSE06": -0.683}, {"member": "tetragonal (P4₂/nmc), (001)", "note": "A film that we count as having left this phase is 0.24 J/m² lower in r²SCAN+rVV10. Any faces with which it leaves its phase are passed over, so its faces needn't be those that it has at other thicknesses. The bare film that its change counts from is only metastable, 0.03 J/m² over one that has left the phase, in r²SCAN+rVV10. Some of its molecules are on no cation, and its levels depend on how those are turned, so they aren't compared.", "r²SCAN+rVV10": -0.915, "r²SCAN": -0.795, "PBEsol": -0.997, "LDA": -1.766, "one-shot HSE06": -0.475, "HSE06": -0.492}, {"member": "tetragonal (P4₂/nmc), (110)", "note": "The bare film that its change counts from is only metastable, 0.54 J/m² over one that has left the phase, in r²SCAN+rVV10. Some of its molecules are on no cation, and its levels depend on how those are turned, so they aren't compared.", "r²SCAN+rVV10": -1.145, "r²SCAN": -1.042, "PBEsol": -1.156, "LDA": -1.844, "one-shot HSE06": -0.755, "HSE06": -0.769}], "agreement": {"margin": 0.02, "all methods": {"on_each_member's_sign": {"agree": 8, "disagree": 0}, "on_each_pair's_order": {"agree": 12, "disagree": 6, "too_close_to_tell": 10}}, "r²SCAN against r²SCAN+rVV10": {"on_each_member's_sign": {"agree": 8, "disagree": 0}, "on_each_pair's_order": {"agree": 23, "disagree": 0, "too_close_to_tell": 5}, "mean_difference": 0.102, "mean_absolute_difference_as_percent_of_the_mean_size": 9.8, "mean_absolute_difference_in_changes_between_members_as_percent_of_their_mean_size": 13.9}, "PBEsol against r²SCAN+rVV10": {"on_each_member's_sign": {"agree": 8, "disagree": 0}, "on_each_pair's_order": {"agree": 21, "disagree": 1, "too_close_to_tell": 6}, "mean_difference": -0.0287, "mean_absolute_difference_as_percent_of_the_mean_size": 3.0, "mean_absolute_difference_in_changes_between_members_as_percent_of_their_mean_size": 45.0}, "LDA against r²SCAN+rVV10": {"on_each_member's_sign": {"agree": 8, "disagree": 0}, "on_each_pair's_order": {"agree": 14, "disagree": 4, "too_close_to_tell": 10}, "mean_difference": -0.73, "mean_absolute_difference_as_percent_of_the_mean_size": 70.5, "mean_absolute_difference_in_changes_between_members_as_percent_of_their_mean_size": 99.3}, "one-shot HSE06 against r²SCAN+rVV10": {"on_each_member's_sign": {"agree": 8, "disagree": 0}, "on_each_pair's_order": {"agree": 22, "disagree": 0, "too_close_to_tell": 6}, "mean_difference": 0.381, "mean_absolute_difference_as_percent_of_the_mean_size": 36.8, "mean_absolute_difference_in_changes_between_members_as_percent_of_their_mean_size": 38.6}, "HSE06 against r²SCAN+rVV10": {"on_each_member's_sign": {"agree": 8, "disagree": 0}, "on_each_pair's_order": {"agree": 22, "disagree": 0, "too_close_to_tell": 6}, "mean_difference": 0.367, "mean_absolute_difference_as_percent_of_the_mean_size": 35.4, "mean_absolute_difference_in_changes_between_members_as_percent_of_their_mean_size": 37.3}}}, {"quantity": "the film's energy over the compound's usual crystal, against free H2O at 0 K, in meV per cation", "methods_and_checks": ["Single points, in VASP unless another code is named, on r²SCAN+rVV10 structures that the learned potential PET-MAD searched, at 0 K with static nuclei. One-shot HSE06 is HSE06's energy and levels on r²SCAN+rVV10's orbitals, without self-consistency. r²SCAN+rVV10's adsorption energies of water, with no vibrations, against 10 heats measured on oxides' powders: 39% off on average (our mark is 25%), and 10 are too large in size; the changes between them are 59% off (mark 50%), and 26 of 33 go the right way. This missed our marks. r²SCAN+rVV10's adsorption energies of water and ammonia, with no vibrations, against 6 from thermal desorption off single faces of TiO2 and MgO: 24% off on average (our mark is 25%), and 5 are too large in size; the changes between them are 40% off (mark 50%), and 6 of 6 go the right way. This met our marks. r²SCAN+rVV10's surface energies with water, against 7 measured on powders: 62% off on average (our mark is 25%), and 0 are too large in size; the changes between them are 92% off (mark 50%), and 13 of 17 go the right way. This missed our marks. A search with twice the effort, from another seed, found a lower form, by over 0.02 J/m², in 3 of 34 films with an ending or moved ions that keep their phase. The largest gain was 0.09 J/m², or 8% of their mean surface energy. The records give the forms so found, but a film with no such start may have missed as much."], "members": [{"member": "antipolar orthorhombic (Pbca), (100)", "note": "The bare film that its change counts from is only metastable, 0.33 J/m² over one that has left the phase, in r²SCAN+rVV10. Some of its molecules are on no cation, and its levels depend on how those are turned, so they aren't compared.", "r²SCAN+rVV10": -255.0, "r²SCAN": -209.2, "PBEsol": -250.0, "LDA": -465.0, "one-shot HSE06": -121.0, "HSE06": -124.1}, {"member": "monoclinic (P2₁/c), (001)", "note": "Some of its molecules are on no cation, and its levels depend on how those are turned, so they aren't compared.", "r²SCAN+rVV10": -290.2, "r²SCAN": -263.8, "PBEsol": -295.9, "LDA": -479.2, "one-shot HSE06": -187.0, "HSE06": -190.7}, {"member": "monoclinic (P2₁/c), (010)", "note": "Some of its molecules are on no cation, and its levels depend on how those are turned, so they aren't compared.", "r²SCAN+rVV10": -301.3, "r²SCAN": -273.6, "PBEsol": -305.7, "LDA": -498.1, "one-shot HSE06": -197.5, "HSE06": -201.3}, {"member": "monoclinic (P2₁/c), (100)", "note": "It lies on another cut of the crystal than the one that breaks the fewest bonds, on which it ended higher or left its phase. Like films may lie on either cut, and a difference between them can be mainly due to that. The bare film that its change counts from lies on another cut of the crystal, so that change includes rearranging the film from one cut to the other. Some of its molecules are on no cation, and its levels depend on how those are turned, so they aren't compared.", "r²SCAN+rVV10": -296.6, "r²SCAN": -271.1, "PBEsol": -293.7, "LDA": -482.3, "one-shot HSE06": -196.1, "HSE06": -200.0}, {"member": "polar orthorhombic (Pca2₁), (001)", "note": "It has left its phase, as it was cut. Some of its molecules are on no cation, and its levels depend on how those are turned, so they aren't compared.", "r²SCAN+rVV10": -256.0, "r²SCAN": -223.2, "PBEsol": -258.7, "LDA": -464.7, "one-shot HSE06": -159.7, "HSE06": -163.5}, {"member": "polar orthorhombic (Pca2₁), (010)", "note": "The bare film that its change counts from is only metastable, 0.37 J/m² over one that has left the phase, in r²SCAN+rVV10. Some of its molecules are on no cation, and its levels depend on how those are turned, so they aren't compared.", "r²SCAN+rVV10": -250.8, "r²SCAN": -206.5, "PBEsol": -246.4, "LDA": -459.5, "one-shot HSE06": -118.3, "HSE06": -121.6}, {"member": "polar orthorhombic (Pca2₁), (100)", "note": "The bare film that its change counts from is only metastable, 0.03 J/m² over one that has left the phase, in r²SCAN+rVV10. Some of its molecules are on no cation, and its levels depend on how those are turned, so they aren't compared.", "r²SCAN+rVV10": -248.2, "r²SCAN": -204.7, "PBEsol": -233.8, "LDA": -435.7, "one-shot HSE06": -116.9, "HSE06": -120.3}, {"member": "tetragonal (P4₂/nmc), (001)", "note": "A film that we count as having left this phase is 0.24 J/m² lower in r²SCAN+rVV10. Any faces with which it leaves its phase are passed over, so its faces needn't be those that it has at other thicknesses. The bare film that its change counts from is only metastable, 0.03 J/m² over one that has left the phase, in r²SCAN+rVV10. Some of its molecules are on no cation, and its levels depend on how those are turned, so they aren't compared.", "r²SCAN+rVV10": -185.0, "r²SCAN": -134.0, "PBEsol": -189.5, "LDA": -420.0, "one-shot HSE06": -31.2, "HSE06": -36.9}, {"member": "tetragonal (P4₂/nmc), (110)", "note": "The bare film that its change counts from is only metastable, 0.54 J/m² over one that has left the phase, in r²SCAN+rVV10. Some of its molecules are on no cation, and its levels depend on how those are turned, so they aren't compared.", "r²SCAN+rVV10": -254.2, "r²SCAN": -206.9, "PBEsol": -239.5, "LDA": -452.7, "one-shot HSE06": -111.2, "HSE06": -116.4}], "agreement": {"margin": 3.0, "all methods": {"on_each_member's_sign": {"agree": 9, "disagree": 0}, "on_each_pair's_order": {"agree": 27, "disagree": 2, "too_close_to_tell": 7}}, "r²SCAN against r²SCAN+rVV10": {"on_each_member's_sign": {"agree": 9, "disagree": 0}, "on_each_pair's_order": {"agree": 28, "disagree": 0, "too_close_to_tell": 8}, "mean_difference": 38.3, "mean_absolute_difference_as_percent_of_the_mean_size": 14.7, "mean_absolute_difference_in_changes_between_members_as_percent_of_their_mean_size": 30.7}, "PBEsol against r²SCAN+rVV10": {"on_each_member's_sign": {"agree": 9, "disagree": 0}, "on_each_pair's_order": {"agree": 30, "disagree": 1, "too_close_to_tell": 5}, "mean_difference": 2.68, "mean_absolute_difference_as_percent_of_the_mean_size": 2.5, "mean_absolute_difference_in_changes_between_members_as_percent_of_their_mean_size": 23.8}, "LDA against r²SCAN+rVV10": {"on_each_member's_sign": {"agree": 9, "disagree": 0}, "on_each_pair's_order": {"agree": 31, "disagree": 1, "too_close_to_tell": 4}, "mean_difference": -202.0, "mean_absolute_difference_as_percent_of_the_mean_size": 77.9, "mean_absolute_difference_in_changes_between_members_as_percent_of_their_mean_size": 45.7}, "one-shot HSE06 against r²SCAN+rVV10": {"on_each_member's_sign": {"agree": 9, "disagree": 0}, "on_each_pair's_order": {"agree": 28, "disagree": 2, "too_close_to_tell": 6}, "mean_difference": 122.0, "mean_absolute_difference_as_percent_of_the_mean_size": 47.0, "mean_absolute_difference_in_changes_between_members_as_percent_of_their_mean_size": 64.8}, "HSE06 against r²SCAN+rVV10": {"on_each_member's_sign": {"agree": 9, "disagree": 0}, "on_each_pair's_order": {"agree": 28, "disagree": 2, "too_close_to_tell": 6}, "mean_difference": 118.0, "mean_absolute_difference_as_percent_of_the_mean_size": 45.5, "mean_absolute_difference_in_changes_between_members_as_percent_of_their_mean_size": 63.4}}}, {"quantity": "the energy of the change from the bare film, against free H2O at 0 K, in eV for each (H2O taken up)", "methods_and_checks": ["Single points, in VASP unless another code is named, on r²SCAN+rVV10 structures that the learned potential PET-MAD searched, at 0 K with static nuclei. One-shot HSE06 is HSE06's energy and levels on r²SCAN+rVV10's orbitals, without self-consistency. r²SCAN+rVV10's adsorption energies of water, with no vibrations, against 10 heats measured on oxides' powders: 39% off on average (our mark is 25%), and 10 are too large in size; the changes between them are 59% off (mark 50%), and 26 of 33 go the right way. This missed our marks. r²SCAN+rVV10's adsorption energies of water and ammonia, with no vibrations, against 6 from thermal desorption off single faces of TiO2 and MgO: 24% off on average (our mark is 25%), and 5 are too large in size; the changes between them are 40% off (mark 50%), and 6 of 6 go the right way. This met our marks. r²SCAN+rVV10's surface energies with water, against 7 measured on powders: 62% off on average (our mark is 25%), and 0 are too large in size; the changes between them are 92% off (mark 50%), and 13 of 17 go the right way. This missed our marks. A search with twice the effort, from another seed, found a lower form, by over 0.02 J/m², in 3 of 34 films with an ending or moved ions that keep their phase. The largest gain was 0.09 J/m², or 8% of their mean surface energy. The records give the forms so found, but a film with no such start may have missed as much."], "members": [{"member": "antipolar orthorhombic (Pbca), (100)", "note": "The bare film that its change counts from is only metastable, 0.33 J/m² over one that has left the phase, in r²SCAN+rVV10. Some of its molecules are on no cation, and its levels depend on how those are turned, so they aren't compared.", "r²SCAN+rVV10": -1.298, "r²SCAN": -1.158, "PBEsol": -1.157, "LDA": -1.551, "one-shot HSE06": -0.996, "HSE06": -1.0}, {"member": "monoclinic (P2₁/c), (001)", "note": "Some of its molecules are on no cation, and its levels depend on how those are turned, so they aren't compared.", "r²SCAN+rVV10": -1.2, "r²SCAN": -1.057, "PBEsol": -1.092, "LDA": -1.489, "one-shot HSE06": -0.899, "HSE06": -0.904}, {"member": "monoclinic (P2₁/c), (010)", "note": "Some of its molecules are on no cation, and its levels depend on how those are turned, so they aren't compared.", "r²SCAN+rVV10": -1.122, "r²SCAN": -0.991, "PBEsol": -1.015, "LDA": -1.408, "one-shot HSE06": -0.838, "HSE06": -0.844}, {"member": "monoclinic (P2₁/c), (100)", "note": "It lies on another cut of the crystal than the one that breaks the fewest bonds, on which it ended higher or left its phase. Like films may lie on either cut, and a difference between them can be mainly due to that. The bare film that its change counts from lies on another cut of the crystal, so that change includes rearranging the film from one cut to the other. Some of its molecules are on no cation, and its levels depend on how those are turned, so they aren't compared.", "r²SCAN+rVV10": -1.288, "r²SCAN": -1.155, "PBEsol": -1.131, "LDA": -1.509, "one-shot HSE06": -0.997, "HSE06": -1.002}, {"member": "polar orthorhombic (Pca2₁), (010)", "note": "The bare film that its change counts from is only metastable, 0.37 J/m² over one that has left the phase, in r²SCAN+rVV10. Some of its molecules are on no cation, and its levels depend on how those are turned, so they aren't compared.", "r²SCAN+rVV10": -1.304, "r²SCAN": -1.164, "PBEsol": -1.163, "LDA": -1.557, "one-shot HSE06": -1.002, "HSE06": -1.007}, {"member": "polar orthorhombic (Pca2₁), (100)", "note": "The bare film that its change counts from is only metastable, 0.03 J/m² over one that has left the phase, in r²SCAN+rVV10. Some of its molecules are on no cation, and its levels depend on how those are turned, so they aren't compared.", "r²SCAN+rVV10": -1.134, "r²SCAN": -0.986, "PBEsol": -1.014, "LDA": -1.411, "one-shot HSE06": -0.82, "HSE06": -0.826}, {"member": "tetragonal (P4₂/nmc), (001)", "note": "A film that we count as having left this phase is 0.24 J/m² lower in r²SCAN+rVV10. Any faces with which it leaves its phase are passed over, so its faces needn't be those that it has at other thicknesses. The bare film that its change counts from is only metastable, 0.03 J/m² over one that has left the phase, in r²SCAN+rVV10. Some of its molecules are on no cation, and its levels depend on how those are turned, so they aren't compared.", "r²SCAN+rVV10": -1.034, "r²SCAN": -0.879, "PBEsol": -0.948, "LDA": -1.383, "one-shot HSE06": -0.704, "HSE06": -0.712}, {"member": "tetragonal (P4₂/nmc), (110)", "note": "The bare film that its change counts from is only metastable, 0.54 J/m² over one that has left the phase, in r²SCAN+rVV10. Some of its molecules are on no cation, and its levels depend on how those are turned, so they aren't compared.", "r²SCAN+rVV10": -1.355, "r²SCAN": -1.204, "PBEsol": -1.23, "LDA": -1.65, "one-shot HSE06": -1.048, "HSE06": -1.054}], "agreement": {"margin": 0.03, "all methods": {"on_each_member's_sign": {"agree": 8, "disagree": 0}, "on_each_pair's_order": {"agree": 21, "disagree": 0, "too_close_to_tell": 7}}, "r²SCAN against r²SCAN+rVV10": {"on_each_member's_sign": {"agree": 8, "disagree": 0}, "on_each_pair's_order": {"agree": 24, "disagree": 0, "too_close_to_tell": 4}, "mean_difference": 0.143, "mean_absolute_difference_as_percent_of_the_mean_size": 11.7, "mean_absolute_difference_in_changes_between_members_as_percent_of_their_mean_size": 7.6}, "PBEsol against r²SCAN+rVV10": {"on_each_member's_sign": {"agree": 8, "disagree": 0}, "on_each_pair's_order": {"agree": 24, "disagree": 0, "too_close_to_tell": 4}, "mean_difference": 0.123, "mean_absolute_difference_as_percent_of_the_mean_size": 10.1, "mean_absolute_difference_in_changes_between_members_as_percent_of_their_mean_size": 20.6}, "LDA against r²SCAN+rVV10": {"on_each_member's_sign": {"agree": 8, "disagree": 0}, "on_each_pair's_order": {"agree": 21, "disagree": 0, "too_close_to_tell": 7}, "mean_difference": -0.278, "mean_absolute_difference_as_percent_of_the_mean_size": 22.8, "mean_absolute_difference_in_changes_between_members_as_percent_of_their_mean_size": 32.7}, "one-shot HSE06 against r²SCAN+rVV10": {"on_each_member's_sign": {"agree": 8, "disagree": 0}, "on_each_pair's_order": {"agree": 24, "disagree": 0, "too_close_to_tell": 4}, "mean_difference": 0.304, "mean_absolute_difference_as_percent_of_the_mean_size": 25.0, "mean_absolute_difference_in_changes_between_members_as_percent_of_their_mean_size": 12.2}, "HSE06 against r²SCAN+rVV10": {"on_each_member's_sign": {"agree": 8, "disagree": 0}, "on_each_pair's_order": {"agree": 24, "disagree": 0, "too_close_to_tell": 4}, "mean_difference": 0.298, "mean_absolute_difference_as_percent_of_the_mean_size": 24.5, "mean_absolute_difference_in_changes_between_members_as_percent_of_their_mean_size": 11.6}}}, {"quantity": "the mean surface stress, in N/m", "methods_and_checks": ["Single points, in VASP unless another code is named, on r²SCAN+rVV10 structures that the learned potential PET-MAD searched, at 0 K with static nuclei. One-shot HSE06 is HSE06's energy and levels on r²SCAN+rVV10's orbitals, without self-consistency. It hasn't been checked against measurements. A search with twice the effort, from another seed, found a lower form, by over 0.02 J/m², in 3 of 34 films with an ending or moved ions that keep their phase. The largest gain was 0.09 J/m², or 8% of their mean surface energy. The records give the forms so found, but a film with no such start may have missed as much."], "members": [{"member": "antipolar orthorhombic (Pbca), (100)", "note": "The bare film that its change counts from is only metastable, 0.33 J/m² over one that has left the phase, in r²SCAN+rVV10. Some of its molecules are on no cation, and its levels depend on how those are turned, so they aren't compared.", "r²SCAN+rVV10": -2.27}, {"member": "monoclinic (P2₁/c), (001)", "note": "Some of its molecules are on no cation, and its levels depend on how those are turned, so they aren't compared.", "r²SCAN+rVV10": -0.05}, {"member": "monoclinic (P2₁/c), (010)", "note": "Some of its molecules are on no cation, and its levels depend on how those are turned, so they aren't compared.", "r²SCAN+rVV10": -0.77}, {"member": "monoclinic (P2₁/c), (100)", "note": "It lies on another cut of the crystal than the one that breaks the fewest bonds, on which it ended higher or left its phase. Like films may lie on either cut, and a difference between them can be mainly due to that. The bare film that its change counts from lies on another cut of the crystal, so that change includes rearranging the film from one cut to the other. Some of its molecules are on no cation, and its levels depend on how those are turned, so they aren't compared.", "r²SCAN+rVV10": -1.01}, {"member": "polar orthorhombic (Pca2₁), (001)", "note": "It has left its phase, as it was cut. Some of its molecules are on no cation, and its levels depend on how those are turned, so they aren't compared."}, {"member": "polar orthorhombic (Pca2₁), (010)", "note": "The bare film that its change counts from is only metastable, 0.37 J/m² over one that has left the phase, in r²SCAN+rVV10. Some of its molecules are on no cation, and its levels depend on how those are turned, so they aren't compared.", "r²SCAN+rVV10": -1.99}, {"member": "polar orthorhombic (Pca2₁), (100)", "note": "The bare film that its change counts from is only metastable, 0.03 J/m² over one that has left the phase, in r²SCAN+rVV10. Some of its molecules are on no cation, and its levels depend on how those are turned, so they aren't compared.", "r²SCAN+rVV10": -0.93}, {"member": "tetragonal (P4₂/nmc), (001)", "note": "A film that we count as having left this phase is 0.24 J/m² lower in r²SCAN+rVV10. Any faces with which it leaves its phase are passed over, so its faces needn't be those that it has at other thicknesses. The bare film that its change counts from is only metastable, 0.03 J/m² over one that has left the phase, in r²SCAN+rVV10. Some of its molecules are on no cation, and its levels depend on how those are turned, so they aren't compared.", "r²SCAN+rVV10": -0.99}, {"member": "tetragonal (P4₂/nmc), (110)", "note": "The bare film that its change counts from is only metastable, 0.54 J/m² over one that has left the phase, in r²SCAN+rVV10. Some of its molecules are on no cation, and its levels depend on how those are turned, so they aren't compared.", "r²SCAN+rVV10": -0.01}]}, {"quantity": "the polar shift in the film's middle, as a percentage of the crystal's", "methods_and_checks": ["Single points, in VASP unless another code is named, on r²SCAN+rVV10 structures that the learned potential PET-MAD searched, at 0 K with static nuclei. One-shot HSE06 is HSE06's energy and levels on r²SCAN+rVV10's orbitals, without self-consistency. It hasn't been checked against measurements. A search with twice the effort, from another seed, found a lower form, by over 0.02 J/m², in 3 of 34 films with an ending or moved ions that keep their phase. The largest gain was 0.09 J/m², or 8% of their mean surface energy. The records give the forms so found, but a film with no such start may have missed as much. With hydrogen on the faces, the levels depend on which of several nearly tied arrangements is lowest. In 33 of our first 94 watered films with several forms, those within 0.1 eV of each other differed by over 0.5 eV in the vacuum's step, and by up to 1.9 eV, or 30% of an ionisation energy."], "members": [{"member": "polar orthorhombic (Pca2₁), (001)", "note": "It has left its phase, as it was cut. Some of its molecules are on no cation, and its levels depend on how those are turned, so they aren't compared."}, {"member": "polar orthorhombic (Pca2₁), (010)", "note": "The bare film that its change counts from is only metastable, 0.37 J/m² over one that has left the phase, in r²SCAN+rVV10. Some of its molecules are on no cation, and its levels depend on how those are turned, so they aren't compared.", "r²SCAN+rVV10": 105.0}, {"member": "polar orthorhombic (Pca2₁), (100)", "note": "The bare film that its change counts from is only metastable, 0.03 J/m² over one that has left the phase, in r²SCAN+rVV10. Some of its molecules are on no cation, and its levels depend on how those are turned, so they aren't compared.", "r²SCAN+rVV10": 99.0}]}]}